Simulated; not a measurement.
{"formula": "Pb2Sb2O7", "space_group": "Ima2", "property": "infrared spectrum", "method": {"name": "r²SCAN, from the harmonic vibrations at Γ and the Born charges", "program": "dft", "known_error": "In our tests of r²SCAN on 200 measured infrared and Raman lines of 41 crystals, half of the frequencies were within 1.6% and nine in ten within 7%, soft ones worst, but no intensity was compared with a measurement."}, "notes": ["By symmetry, the optical modes are 14A2, seen in Raman spectra alone; and 16A1 + 15B1 + 18B2, seen in both Raman and infrared spectra.", "Only a few kinds of bond are examined in naming a mode's motion, so it may also stretch others.", "The lines are at their harmonic, transverse frequencies. Stability away from Γ wasn't calculated. Intensities are areas, averaged over directions and for a mole of the formula as it's written. A relative one has the largest as 100, and is null where symmetry forbids the line. Brackets give the direction of the field that is absorbed. Only the main shares of the kinetic energy are given.", "r²SCAN can greatly overstate the polar distortion of a salt of Pb or Bi, and the frequencies and the static permittivity may then be well off.", "The values leave out spin–orbit coupling.", "The remaining notes are on the crystal's structure and ground state.", "The gap in r²SCAN is typically 20 to 30% too narrow, by our tests."], "caution": "Some of these results are doubtful; see the notes after them.", "structure": {"cell": {"a": 10.47, "b": 7.903, "c": 7.505}, "sites": [["Pb", "4a", 0, 0, 0], ["Pb", "4b", 0.25, 0.2072, 0.2797], ["Sb", "4a", 0, 0, 0.5134], ["Sb", "4b", 0.25, 0.7477, 0.2613], ["O", "4b", 0.25, 0.6587, 0.5122], ["O", "8c", 0.0891, 0.2136, 0.5063], ["O", "8c", 0.1159, 0.577, 0.2132], ["O", "8c", 0.1215, 0.572, 0.8142]], "relaxed_in": "r²SCAN", "starting_structure": "a calculated one from the Materials Project"}, "values": {"infrared_active_lines": 49, "strongest_line_cm-1": 602, "its_intensity_km_per_mol": 1143, "total_intensity_km_per_mol": 9780, "highest_polar_longitudinal_frequency_cm-1": 758, "lines": [{"frequency_cm-1": 45, "symmetry": "B1 (∥ a)", "relative_intensity": 0, "raman_active": true, "kinetic_energy": "Pb 97%"}, {"frequency_cm-1": 46, "symmetry": "B2 (∥ b)", "relative_intensity": 0, "raman_active": true, "kinetic_energy": "Pb 96%"}, {"frequency_cm-1": 49, "symmetry": "A2", "relative_intensity": null, "raman_active": true, "kinetic_energy": "Pb 99%"}, {"frequency_cm-1": 53, "symmetry": "A1 (∥ c)", "relative_intensity": 0, "raman_active": true, "kinetic_energy": "Pb 97%"}, {"frequency_cm-1": 66, "symmetry": "B1 (∥ a)", "relative_intensity": 15, "raman_active": true, "kinetic_energy": "Sb 41%, Pb 40%, O 19%"}, {"frequency_cm-1": 69, "symmetry": "A1 (∥ c)", "relative_intensity": 0, "raman_active": true, "kinetic_energy": "Pb 92%"}, {"frequency_cm-1": 73, "symmetry": "B2 (∥ b)", "relative_intensity": 0, "raman_active": true, "kinetic_energy": "Pb 96%"}, {"frequency_cm-1": 74, "symmetry": "A2", "relative_intensity": null, "raman_active": true, "kinetic_energy": "Pb 80%"}, {"frequency_cm-1": 83, "symmetry": "B1 (∥ a)", "relative_intensity": 0, "raman_active": true, "kinetic_energy": "Pb 74%, Sb 20%"}, {"frequency_cm-1": 84, "symmetry": "B2 (∥ b)", "relative_intensity": 8, "raman_active": true, "kinetic_energy": "Pb 69%, Sb 21%"}, {"frequency_cm-1": 90, "symmetry": "A1 (∥ c)", "relative_intensity": 16, "raman_active": true, "kinetic_energy": "Pb 49%, Sb 39%"}, {"frequency_cm-1": 104, "symmetry": "B2 (∥ b)", "relative_intensity": 6, "raman_active": true, "kinetic_energy": "Pb 53%, Sb 39%"}, {"frequency_cm-1": 114, "symmetry": "A2", "relative_intensity": null, "raman_active": true, "kinetic_energy": "Sb 49%, O 35%, Pb 16%"}, {"frequency_cm-1": 149, "symmetry": "B2 (∥ b)", "relative_intensity": 11, "raman_active": true, "kinetic_energy": "Sb 43%, O 41%, Pb 16%"}, {"frequency_cm-1": 152, "symmetry": "B1 (∥ a)", "relative_intensity": 2, "raman_active": true, "kinetic_energy": "O 97%"}, {"frequency_cm-1": 154, "symmetry": "A1 (∥ c)", "relative_intensity": 0, "raman_active": true, "kinetic_energy": "Sb 83%"}, {"frequency_cm-1": 156, "symmetry": "B1 (∥ a)", "relative_intensity": 13, "raman_active": true, "kinetic_energy": "O 45%, Sb 29%, Pb 26%"}, {"frequency_cm-1": 168, "symmetry": "A2", "relative_intensity": null, "raman_active": true, "kinetic_energy": "O 86%"}, {"frequency_cm-1": 180, "symmetry": "A2", "relative_intensity": null, "raman_active": true, "kinetic_energy": "O 63%, Sb 36%"}, {"frequency_cm-1": 181, "symmetry": "B1 (∥ a)", "relative_intensity": 5, "raman_active": true, "kinetic_energy": "O 61%, Sb 38%"}, {"frequency_cm-1": 195, "symmetry": "B2 (∥ b)", "relative_intensity": 0, "raman_active": true, "kinetic_energy": "Sb 52%, O 41%"}, {"frequency_cm-1": 208, "symmetry": "A1 (∥ c)", "relative_intensity": 34, "raman_active": true, "kinetic_energy": "Sb 52%, O 45%"}, {"frequency_cm-1": 217, "symmetry": "A2", "relative_intensity": null, "raman_active": true, "kinetic_energy": "O 85%, Sb 15%"}, {"frequency_cm-1": 226, "symmetry": "A2", "relative_intensity": null, "raman_active": true, "kinetic_energy": "O 92%"}, {"frequency_cm-1": 236, "symmetry": "B2 (∥ b)", "relative_intensity": 26, "raman_active": true, "kinetic_energy": "O 84%"}, {"frequency_cm-1": 239, "symmetry": "B1 (∥ a)", "relative_intensity": 65, "raman_active": true, "kinetic_energy": "O 89%"}, {"frequency_cm-1": 252, "symmetry": "A1 (∥ c)", "relative_intensity": 32, "raman_active": true, "kinetic_energy": "O 88%"}, {"frequency_cm-1": 270, "symmetry": "B2 (∥ b)", "relative_intensity": 3, "raman_active": true, "kinetic_energy": "Sb 66%, O 33%"}, {"frequency_cm-1": 278, "symmetry": "A1 (∥ c)", "relative_intensity": 29, "raman_active": true, "kinetic_energy": "O 90%"}, {"frequency_cm-1": 296, "symmetry": "A1 (∥ c)", "relative_intensity": 14, "raman_active": true, "kinetic_energy": "O 96%"}, {"frequency_cm-1": 296, "symmetry": "B1 (∥ a)", "relative_intensity": 63, "raman_active": true, "kinetic_energy": "O 68%, Sb 28%"}, {"frequency_cm-1": 303, "symmetry": "B2 (∥ b)", "relative_intensity": 28, "raman_active": true, "kinetic_energy": "O 82%, Sb 16%"}, {"frequency_cm-1": 313, "symmetry": "B1 (∥ a)", "relative_intensity": 4, "raman_active": true, "kinetic_energy": "O 73%, Sb 25%"}, {"frequency_cm-1": 317, "symmetry": "A1 (∥ c)", "relative_intensity": 2, "raman_active": true, "kinetic_energy": "O 98%"}, {"frequency_cm-1": 332, "symmetry": "B1 (∥ a)", "relative_intensity": 1, "raman_active": true, "kinetic_energy": "O 57%, Sb 42%"}, {"frequency_cm-1": 336, "symmetry": "A2", "relative_intensity": null, "raman_active": true, "kinetic_energy": "O 96%"}, {"frequency_cm-1": 336, "symmetry": "B2 (∥ b)", "relative_intensity": 10, "raman_active": true, "kinetic_energy": "O 62%, Sb 35%"}, {"frequency_cm-1": 340, "symmetry": "B2 (∥ b)", "relative_intensity": 1, "raman_active": true, "kinetic_energy": "O 93%"}, {"frequency_cm-1": 351, "symmetry": "A2", "relative_intensity": null, "raman_active": true, "kinetic_energy": "O 60%, Sb 39%"}, {"frequency_cm-1": 356, "symmetry": "A2", "relative_intensity": null, "raman_active": true, "kinetic_energy": "O 83%, Sb 17%"}, {"frequency_cm-1": 359, "symmetry": "A1 (∥ c)", "relative_intensity": 89, "raman_active": true, "kinetic_energy": "Sb 50%, O 49%"}, {"frequency_cm-1": 367, "symmetry": "B1 (∥ a)", "relative_intensity": 14, "raman_active": true, "kinetic_energy": "O 97%"}, {"frequency_cm-1": 396, "symmetry": "B1 (∥ a)", "relative_intensity": 1, "raman_active": true, "kinetic_energy": "O 92%"}, {"frequency_cm-1": 398, "symmetry": "B2 (∥ b)", "relative_intensity": 49, "raman_active": true, "kinetic_energy": "O 57%, Sb 42%"}, {"frequency_cm-1": 428, "symmetry": "A1 (∥ c)", "relative_intensity": 10, "raman_active": true, "kinetic_energy": "O 99%"}, {"frequency_cm-1": 428, "symmetry": "B2 (∥ b)", "relative_intensity": 13, "raman_active": true, "kinetic_energy": "O 95%"}, {"frequency_cm-1": 431, "symmetry": "B2 (∥ b)", "relative_intensity": 1, "raman_active": true, "kinetic_energy": "O 96%"}, {"frequency_cm-1": 449, "symmetry": "A2", "relative_intensity": null, "raman_active": true, "kinetic_energy": "O 100%"}, {"frequency_cm-1": 453, "symmetry": "A1 (∥ c)", "relative_intensity": 1, "raman_active": true, "kinetic_energy": "O 100%"}, {"frequency_cm-1": 541, "symmetry": "B2 (∥ b)", "relative_intensity": 0, "raman_active": true, "kinetic_energy": "O 100%", "motion": "stretches Sb–O"}, {"frequency_cm-1": 545, "symmetry": "B1 (∥ a)", "relative_intensity": 0, "raman_active": true, "kinetic_energy": "O 99%", "motion": "stretches Sb–O"}, {"frequency_cm-1": 563, "symmetry": "A2", "relative_intensity": null, "raman_active": true, "kinetic_energy": "O 100%", "motion": "stretches Sb–O"}, {"frequency_cm-1": 602, "symmetry": "B1 (∥ a)", "relative_intensity": 4, "raman_active": true, "kinetic_energy": "O 88%", "motion": "stretches Sb–O"}, {"frequency_cm-1": 602, "symmetry": "B2 (∥ b)", "relative_intensity": 100, "raman_active": true, "kinetic_energy": "O 85%", "motion": "stretches Sb–O"}, {"frequency_cm-1": 623, "symmetry": "A1 (∥ c)", "relative_intensity": 55, "raman_active": true, "kinetic_energy": "O 95%", "motion": "stretches Sb–O"}, {"frequency_cm-1": 632, "symmetry": "B1 (∥ a)", "relative_intensity": 94, "raman_active": true, "kinetic_energy": "O 92%", "motion": "stretches Sb–O"}, {"frequency_cm-1": 633, "symmetry": "A1 (∥ c)", "relative_intensity": 10, "raman_active": true, "kinetic_energy": "O 99%", "motion": "stretches Sb–O"}, {"frequency_cm-1": 649, "symmetry": "B2 (∥ b)", "relative_intensity": 19, "raman_active": true, "kinetic_energy": "O 95%", "motion": "stretches Sb–O"}, {"frequency_cm-1": 660, "symmetry": "A2", "relative_intensity": null, "raman_active": true, "kinetic_energy": "O 95%", "motion": "stretches Sb–O"}, {"frequency_cm-1": 699, "symmetry": "A1 (∥ c)", "relative_intensity": 0, "raman_active": true, "kinetic_energy": "O 96%", "motion": "stretches Sb–O"}, {"frequency_cm-1": 730, "symmetry": "A2", "relative_intensity": null, "raman_active": true, "kinetic_energy": "O 100%", "motion": "stretches Sb–O"}, {"frequency_cm-1": 757, "symmetry": "B2 (∥ b)", "relative_intensity": 0, "raman_active": true, "kinetic_energy": "O 100%", "motion": "stretches Sb–O"}, {"frequency_cm-1": 757, "symmetry": "A1 (∥ c)", "relative_intensity": 0, "raman_active": true, "kinetic_energy": "O 100%", "motion": "stretches Sb–O"}]}, "ground_state": {"method": "r²SCAN", "program": "dft", "energy_above_hull_meV_per_atom": 4, "magnetic_order": "none"}, "notes_on_the_results": {"notes": ["The second strongest line, at 632 cm⁻¹, is 94% as strong as the strongest, so a small error could make them change places.", "The Born charges, as means over directions and each element's atoms, are 3.40 for Pb, 5.17 for Sb and −2.45 for O. A line's dipole needn't follow from the mean Born charges, since their principal values run from 2.41 to 3.99 for Pb and from −3.38 to −1.54 for O."]}, "run_times": {"this_property": ["r²SCAN DFPT Γ-point phonons, permittivity and Born charges with their ground state (22 atoms, 48 k-points, further k-points of its own for the field's response): 53 s on 16 vCPUs (AMD EPYC)."]}}